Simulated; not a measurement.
{"formula": "LaRu2SbN", "space_group": "Cmcm", "property": "electric field gradients and quadrupole couplings", "method": {"name": "r²SCAN", "program": "dft", "known_error": "In our tests on 74 crystals, 83 quadrupole couplings of various elements lay typically 10% from the measured ones, and within 25% four times in five, though small ones can be far off."}, "notes": ["The gradients are for atoms at rest. Vzz is the tensor's principal value of largest size. A coupling is the size of eQVzz/h, for the isotope's tabulated quadrupole moment Q (Stone, IAEA, INDC(NDS)-0833, 2021).", "Spin–orbit coupling is left out, which can move the gradients at and beside Sb. In our tests it moved some heavy elements' by next to nothing, and Bi's in Bi₂Se₃ by over half."], "caution": "Some of these results are doubtful; see the notes after them.", "structure": {"cell": {"a": 4.088, "b": 11.828, "c": 7.456}, "sites": [["La", "4c", 0, 0.452, 0.25], ["Ru", "8f", 0, 0.1525, 0.0503], ["Sb", "4c", 0, 0.7284, 0.25], ["N", "4a", 0, 0, 0]], "relaxed_in": "r²SCAN", "starting_structure": "a calculated one from the Alexandria database"}, "values": {"sites": {"La": {"Vzz_1e21_V_per_m2": 2.54, "asymmetry": 0.41, "isotope": "139La", "quadrupole_coupling_size_MHz": 12.6, "highest_NQR_line_MHz": 2.66}, "Ru": {"Vzz_1e21_V_per_m2": 3.88, "asymmetry": 0.37, "isotope": "101Ru", "quadrupole_coupling_size_MHz": 43.1, "highest_NQR_line_MHz": 12.6}, "Sb": {"Vzz_1e21_V_per_m2": 4.34, "asymmetry": 0.39, "Vzz_axis": "along b", "isotope": "121Sb", "quadrupole_coupling_size_MHz": 57.0, "highest_NQR_line_MHz": 16.6}, "N": {"Vzz_1e21_V_per_m2": -3.21, "asymmetry": 0.55, "isotope": "14N", "quadrupole_coupling_size_MHz": 1.58, "highest_NQR_line_MHz": 1.41}}}, "ground_state": {"method": "r²SCAN", "program": "dft", "energy_above_hull_meV_per_atom": 64, "magnetic_order": "none"}, "notes_on_the_results": {"notes": ["By Löwdin's projections, Sb's p orbital along the axis of Vzz holds 1.10 electrons, and the two across it 1.15 each on average. These counts move charge from anions to cations, so they compare only between sites with like neighbours, and to about 0.03 electron. In our tests an imbalance of under 0.2 electron followed the gradient poorly.", "At La, Ru and N, a coarser mesh of k-points may change the gradient by up to a quarter, or by 0.04 × 10²¹ V/m² where it is small."]}, "run_times": {"this_property": ["r²SCAN single point with electric field gradients, 2 runs (10 atoms): 26 s (1,120 k-points) and 30 s (2,240 k-points) on 16 vCPUs (AMD EPYC).", "r²SCAN single point (10 atoms, 540 k-points): 43 s on 4 vCPUs (AMD EPYC).", "Together these used 18 vCPU-minutes."]}}